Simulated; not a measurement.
{"what": "Modifying a surface, as before an etch: O replaced by 2 F, on bare α-Al₂O₃(1-102)", "coverage": "8 exchanges in the cell, which is 6.6 per nm², or 8/5 for each (1×1) cell of the unreconstructed face", "series": "The coverage changes, through 1, 2, 5, 8 and 10 in the cell.", "method": "Plane-wave PAW DFT in our DFT code, with a smooth cutoff centred on 570 eV, a Γ-centred 2×2 mesh, a dipole correction, and Gaussian smearing of 0.02 eV, extrapolated to zero. Slabs and gases were relaxed in r²SCAN+rVV10. RPBE, rev-vdW-DF2 and HSE06 are single points on the r²SCAN+rVV10 structures and lattice, and of those only rev-vdW-DF2 has dispersion. The cell keeps the untreated lattice, so a modified layer can be strained. Energies have no zero-point, thermal or spin–orbit terms, and none is a barrier. Each slab's energy had a search for lower electronic states, spin-polarised ones included (a lighter one in HSE06). Each gas is the lowest of a few shapes, in each functional's own lowest spin, which needn't be the measured ground state.", "starting_surface": "Al₆₀O₉₀, over 121.7 Å². The slab was cut from the bulk crystal, with 3 layers of five planes, of which the lowest is held. Its back is bare and relaxed.", "search": "Basin hopping with short anneals, on the learned potentials PET-MAD-XS and PET-MAD-S (1.6), which have no spin, tried 15,318 structures, with the added atoms on the surface, in its bonds and beneath it. From the lowest, 200 more were tried on another learned potential. The lowest structures at a neighbouring coverage (after a further search) and with other added elements were also tried here, first on a learned potential. The structure shown was missed by this coverage's own search, and found by a further search from a neighbouring coverage's lowest. The surface's own atoms could move, but none was added or lost beyond the exchange, which fixes only the net composition. A structure didn't count if a molecule had come off, if two like added atoms had bonded, if one lay among the held atoms, or if it stood over 6 Å above the starting top. DFT calculated 26 of them and relaxed 21, with PET-MAD-S choosing the optimiser's steps. The lowest in this cell needn't be the real surface's form, nor one that it can reach.", "known_errors": "This surface's values haven't been checked against measurements. On elemental metals, r²SCAN+rVV10 overbound 14 measured adatoms by a mean 12% of their bonds (0.41 eV), and RPBE erred by 5%. Against nine measured enthalpies of reactions among main-group gases, the bare electronic energies were off by a mean 2% (0.16 eV) in r²SCAN+rVV10, 8% in RPBE, 5% in rev-vdW-DF2 and 2% in HSE06. Against four of tungsten's fluorides, which also lack spin–orbit coupling, r²SCAN+rVV10 overbound by a mean 7% (0.9 eV). Removal energies haven't been checked against measurements, and aren't etch rates. They can jump by several eV between coverages, with how well the hole heals. Of about 1,600 whose remaining atoms another calculation also reached, a fifth were over 10% lower with the rest in its lowest known form. RPBE's removal energies can be far below the others'. In one test each on Si, TiN and HfO₂, relaxing the slabs in RPBE at its own volume raised them by 1, 5 and 19% (up to 0.65 eV), which closed under a fifth of that difference. A second search, twice as hard and from another seed, ended over 0.05 eV a cell above or below the first in 3 of 78 plain overlayers, and in 33 of 76 rebuilt layers. Those 33 differed by a median 3% of the mean reaction energy (0.04 eV), and four by over 10%. On the same structures and one k-point, VASP differed from our DFT code by a mean 0.7% in both 173 reaction energies (0.01 eV) and 100 removal energies (0.03 eV). Lower structures can still have been missed. A rebuilt layer's shift of levels depends on the structure that its search ended in, which all the methods share. In 76 such layers a second search moved it by a mean 22% (0.24 eV) in r²SCAN+rVV10, and by up to 2 eV, with a change of sign. It moved 78 plain overlayers' shifts by a mean 4%, and seven of those by 0.05 to 0.5 eV.", "lowest_structure_in_r²SCAN+rVV10": "Back bonds broken in the cell, besides those of the atoms that were exchanged: 4. Added atoms that lie beneath a neighbour: 0. Atoms other than H, N, O, S and halogens that lie over 1.2 Å from the starting places that they best match: 3 Al (up to 5.8 Å; 2 lifted by over 1.5 Å, and at most 2.1). New bonds among the surface's own atoms: 3 Al–O.", "reaction_energies_eV (negative is downhill)": [{"reaction": "O(surface) + 2 HF(g) → 2 F(surface) + H₂O(g)", "mean_from_the_starting_surface": {"r²SCAN+rVV10": -2.33, "RPBE": -1.91, "rev-vdW-DF2": -2.09, "HSE06": -2.1}, "methods_on_its_sign": "they agree", "mean_from_5_to_8_in_the_cell": {"r²SCAN+rVV10": -2.3, "RPBE": -1.84, "rev-vdW-DF2": -2.05, "HSE06": -2.04}}, {"reaction": "O(surface) + F₂(g) → 2 F(surface) + 1/2 O₂(g)", "mean_from_the_starting_surface": {"r²SCAN+rVV10": -5.47, "RPBE": -4.94, "rev-vdW-DF2": -5.09, "HSE06": -5.3}, "methods_on_its_sign": "they agree"}], "taking_off_an_atom": {"about": "The energy to take one atom of the surface into the gas, alone or with ligands from within 5 Å. PET-MAD-S ranked up to 12 unlike atoms that have enough within that reach, mostly with only their own and the nearest others, and DFT relaxed what the easiest of those left behind. That had no further search, so each value is an upper bound on its reaction's energy in this cell. A lone atom was taken from a modified site. Bonds and moves are net changes, since a like atom can drop into the hole. Only these products were tried.", "from_this_surface": [{"leaves_as": "AlF₃(g)", "its_unpaired_electrons_in_r²SCAN+rVV10": 0, "energy_eV": {"r²SCAN+rVV10": 4.28, "RPBE": 2.73, "rev-vdW-DF2": 3.72, "HSE06": 3.6}, "methods_on_the_sign": "they agree", "bonds_cut": {"Al–O": 1, "Al–F": 2}, "its_ligands": "It had 3 of its 3 ligands already.", "atoms_tried": 12, "largest_move_of_the_rest_Å": 0.18}]}, "the_modified_layer": {"about": "All in r²SCAN+rVV10, as means over each group. For the surface's own atoms, two numbers are the values before and after the modification. Bonds are judged by distance. A back bond joins two of the starting surface's atoms, other than H and terminal groups, and counts as broken once it's 25% longer or another atom has gone into it. ICOHP (more negative for a stronger covalent bond, and not a bond energy) and the bond order ICOBI come from our DFT code's own, still provisional projection, and compare only between bonds of the same elements. Bader's charges are left out where their basins are in doubt. Löwdin's depend on the projection, and show only trends.", "added_atoms": [{"atoms": "13 F, bonded to 2 Al", "height_over_those_Å": 0.84, "Bader_charge_e": -0.9, "Löwdin_charge_e": -0.46, "F–Al": {"length_Å": 1.829, "range_Å": [1.74, 2.04], "ICOHP_eV": -5.08, "ICOBI": 0.37}}, {"atoms": "2 F, bonded to 1 Al", "height_over_those_Å": 1.47, "Bader_charge_e": -0.86, "Löwdin_charge_e": -0.53, "F–Al": {"length_Å": 1.633, "ICOHP_eV": -7.92, "ICOBI": 0.68}}, {"atoms": "1 F, bonded to 3 Al", "height_over_those_Å": 0.92, "Bader_charge_e": -0.92, "Löwdin_charge_e": -0.44, "F–Al": {"length_Å": 2.02, "range_Å": [1.82, 2.13], "ICOHP_eV": -3.43, "ICOBI": 0.25}}], "lowest_and_highest_added_atom_over_the_starting_top_Å": [-1.13, 3.19], "mean_distance_to_the_nearest_like_added_atom_Å": {"F": 2.6}, "the_surface's_atoms": [{"atoms": "6 Al, bonded to 1 F of the added atoms", "rise_Å": -0.03, "Bader_charge_e": [2.59, 2.6], "change_of_Löwdin_charge_e": 0.05, "back_bonds_an_atom": {"before": 5.8, "kept": 4.8, "lost_in_the_exchange": 1.0}, "kept_back_bonds": {"to": "O", "length_Å": [1.918, 1.912], "ICOHP_eV": [-4.59, -4.76], "ICOBI": [0.397, 0.415]}}, {"atoms": "6 Al, bonded to 2 F of the added atoms", "rise_Å": 0.22, "Bader_charge_e": [2.58, 2.61], "change_of_Löwdin_charge_e": 0.04, "back_bonds_an_atom": {"before": 5.2, "kept": 3.7, "broken": 0.2, "lost_in_the_exchange": 1.3, "new": {"O": 0.2}}, "kept_back_bonds": {"to": "O", "length_Å": [1.888, 1.905], "ICOHP_eV": [-4.79, -4.73], "ICOBI": [0.434, 0.407]}}, {"atoms": "2 Al, bonded to 3 F of the added atoms", "rise_Å": 0.04, "Bader_charge_e": [2.58, 2.62], "change_of_Löwdin_charge_e": 0.08, "back_bonds_an_atom": {"before": 5.5, "kept": 3.0, "lost_in_the_exchange": 2.5}, "kept_back_bonds": {"to": "O", "length_Å": [1.919, 1.901], "ICOHP_eV": [-4.42, -4.72], "ICOBI": [0.391, 0.403]}}, {"atoms": "1 lifted Al, bonded to 3 F of the added atoms", "rise_Å": 2.05, "Bader_charge_e": [2.58, 2.61], "change_of_Löwdin_charge_e": 0.25, "back_bonds_an_atom": {"before": 5.0, "kept": 0.0, "broken": 2.0, "lost_in_the_exchange": 3.0, "new": {"O": 1.0}}}, {"atoms": "1 lifted Al, bonded to 4 F of the added atoms", "rise_Å": 2.06, "Bader_charge_e": [2.58, 2.62], "change_of_Löwdin_charge_e": 0.2, "back_bonds_an_atom": {"before": 5.0, "kept": 0.0, "broken": 1.0, "lost_in_the_exchange": 4.0, "new": {"O": 1.0}}}], "broken_back_bonds_in_the_cell": 4}, "levels_eV": {"about": "The edges are the highest filled and lowest empty levels on the mesh, from the vacuum over the top face. The whole slab's are often states of its untreated back, so the upper half's take only levels with a third or more of their weight above about the starting slab's middle, and can jump by 1 eV or more as a level crosses that share. They are a thin slab's, which may be surface states, and aren't the bulk's ionisation energy or electron affinity.", "edges": {"r²SCAN+rVV10": {"before": {"whole_slab": [-6.56, -1.76], "upper_half": [-6.56, -1.76]}, "after": {"whole_slab": [-7.82, -2.94], "upper_half": [-8.17, -2.35]}}, "HSE06": {"before": {"whole_slab": [-7.35, -1.57], "upper_half": [-7.35, -1.57]}, "after": {"whole_slab": [-8.75, -2.88], "upper_half": [-9.05, -2.19]}}}, "rise_of_the_vacuum_level_over_the_held_atoms'_potential": {"r²SCAN+rVV10": 1.24, "RPBE": 1.23, "rev-vdW-DF2": 1.16, "HSE06": 1.37}}, "other_structures": {"others_that_r²SCAN+rVV10_relaxed_to_within_0.01_to_0.2_eV_a_cell": 2, "some_with_other_sites_or_bonds (which needn't be the next lowest)": [{"r²SCAN+rVV10_energy_above_this_one_eV_a_cell": 0.62, "added_atoms": "8 F bonded to 2 Al; 4 F bonded to 1 Al; 3 F bonded to 3 Al; 1 F bonded to 3 Al, with at least one of those over 0.6 Å above it. Broken bonds of the surface's own: 3. New ones: 2."}, {"r²SCAN+rVV10_energy_above_this_one_eV_a_cell": 1.02, "added_atoms": "8 F bonded to 2 Al; 4 F bonded to 1 Al; 4 F bonded to 3 Al. Broken bonds of the surface's own: 4. New ones: 1."}, {"r²SCAN+rVV10_energy_above_this_one_eV_a_cell": 2.78, "added_atoms": "8 F bonded to 1 Al; 8 F bonded to 3 Al. Broken bonds of the surface's own: 0."}]}, "structure": {"about": "Relaxed in r²SCAN+rVV10, in Cartesian Å, and without its 80 deepest atoms.", "cell": [[10.798, 0.0, 0.0], [0.674, 11.272, 0.0], [0.0, 0.0, 28.0]], "added": ["F 10.44 9.31 14.19", "F 6.61 11.14 14.05", "F 1.42 8.10 12.81", "F 9.23 7.34 12.42", "F 6.04 2.26 12.40", "F 3.87 0.69 12.36", "F 8.82 9.79 12.27", "F 3.87 9.13 12.27", "F 6.53 8.84 11.11", "F 8.72 4.88 11.09", "F 2.13 2.26 11.02", "F 8.20 2.00 11.01", "F 4.33 4.29 11.00", "F 10.76 6.41 10.92", "F 2.23 5.99 9.87", "F 0.48 4.14 9.87"], "others": ["Al 10.29 8.75 12.65", "Al 5.59 0.59 12.64", "Al 2.17 9.10 11.60", "O 11.15 9.39 11.18", "O 6.32 0.13 11.11", "O 2.32 10.88 11.07", "O 4.60 6.92 10.95", "Al 8.98 6.60 10.71", "Al 4.76 8.73 10.70", "Al 3.13 0.85 10.68", "Al 8.17 10.07 10.64", "Al 6.50 2.19 10.59", "Al 5.60 5.53 10.51", "Al 11.40 11.13 10.46", "O 7.16 6.45 10.14", "O 6.51 3.92 10.11", "O 4.69 1.83 10.07", "O 4.67 10.54 10.06", "O 8.86 8.37 10.04", "O 2.95 8.60 10.04", "O 9.61 10.94 10.00", "O 10.64 1.52 9.98", "Al 1.23 2.53 9.37", "Al 8.89 1.44 9.33", "Al 3.64 6.89 9.32", "Al 8.04 4.57 9.31", "Al 4.38 3.52 9.28", "Al 5.45 0.13 9.28", "Al 0.49 5.84 9.28", "Al 10.41 9.03 9.22", "Al 7.04 8.03 9.21", "Al 2.85 10.25 9.18", "O 7.24 9.94 8.97", "O 6.93 1.37 8.96", "O 9.38 5.88 8.95", "O 2.36 0.85 8.95", "O 5.23 8.17 8.91", "O 4.75 5.42 8.88", "O 1.02 10.29 8.87", "O 2.70 3.51 8.83", "O 0.57 7.63 8.81", "O 8.93 3.16 8.80", "O 5.26 3.23 7.62", "O 7.29 5.08 7.61", "O 4.84 0.54 7.59", "O 3.11 7.32 7.59", "O 9.71 9.56 7.57", "O 7.73 7.75 7.57", "O 9.45 0.98 7.56", "O 0.65 2.80 7.56", "O 1.09 5.48 7.55", "O 3.54 9.97 7.54", "Al 6.36 1.79 7.23", "Al 8.80 6.26 7.22", "Al 5.48 5.13 7.21", "Al 3.03 0.67 7.21", "Al 2.15 4.00 7.20", "Al 4.61 8.51 7.20", "Al 7.91 9.68 7.20", "Al 9.65 2.90 7.19", "Al 1.28 7.40 7.18", "Al 11.19 10.80 7.18"]}, "run_times": ["r²SCAN+rVV10 relaxation of the starting surface in our DFT code, with other functionals' single points (150 atoms): 1,498 s on 16 vCPUs (Intel Xeon).", "r²SCAN+rVV10 relaxations of a gas in our DFT code, with other functionals' single points, 5 runs (2 to 4 atoms): 85 to 1,851 s each on 8 vCPUs (AMD EPYC).", "relaxations with the treatment undone, on the learned potential PET-MAD-S (1.6): 227 s on 16 vCPUs (AMD EPYC 9755).", "HSE06 single points in our DFT code, from r²SCAN+rVV10's states (150 atoms): 586 s on 32 vCPUs (Intel Xeon).", "basin hopping on the learned potentials PET-MAD-XS and PET-MAD-S (1.6), 7 runs (158 atoms): 7,485 to 12,053 s each on 16 vCPUs (AMD EPYC, Intel Xeon).", "random changes to structures, with no calculation: 16 s on 4 vCPUs (AMD EPYC).", "relaxations with a learned potential, and not DFT, 6 runs (158 atoms): 2 to 31 s each on one shared H100.", "r²SCAN+rVV10 relaxations of a coverage's candidates in our DFT code, with other functionals' single points, 3 runs (158 atoms): 1,073 to 2,076 s each on 16 vCPUs (AMD EPYC, AMD EPYC 9755, Intel Xeon 6975P-C).", "r²SCAN+rVV10 relaxations of the surfaces that products leave behind, in our DFT code, with other functionals' single points (154 atoms): 1,221 s on 16 vCPUs (AMD EPYC 9755).", "HSE06 single points in our DFT code, from r²SCAN+rVV10's states (158 atoms): 72 s on one H100."]}